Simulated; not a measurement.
{"material": "amorphous Sc₂₉Ti₂₇Zr₂₅La₁₉ oxide", "nominal_atomic_percent": {"La": 6.88, "O": 63.77, "Sc": 10.51, "Ti": 9.78, "Zr": 9.06}, "how_its_cells_were_made": "The learned potential PET-MAD-S 1.6 cooled 6 melts of about 100 atoms (starting temperature 3900 to 4100 K) at 86 to 270 K/ps, with its pressure corrected to DFT's, to 45% of their starting temperature, and then to 300 K in a few ps. VASP, in r²SCAN+rVV10 without spin, then relaxed each glass's atoms and volume at 0 K. Springs kept the hot anions from pairing. So fast a quench leaves more disorder than a real glass has, and the composition may really crystallise or unmix.", "cell": "Number 2 of 6. One cell's values scatter about the glass's.", "atoms_in_the_cell": {"La": 7, "O": 65, "Sc": 11, "Ti": 10, "Zr": 9}, "structure": {"method": "A learned potential's quench, last relaxed in r²SCAN+rVV10 by our DFT code.", "cubic_cell_side_angstrom": 10.909, "positions_angstrom": {"La": [[2.12, 2.45, 9.2], [5.91, 8.0, 6.61], [2.87, 10.15, 7.25], [6.59, 0.73, 5.83], [6.65, 4.61, 5.03], [9.27, 2.67, 7.66], [1.64, 3.69, 2.01]], "O": [[9.88, 0.37, 4.74], [10.62, 9.0, 3.42], [10.85, 2.82, 5.27], [1.95, 4.77, 5.52], [3.69, 3.9, 1.02], [5.2, 1.9, 2.48], [3.69, 4.21, 7.67], [8.36, 9.02, 5.42], [4.6, 2.78, 9.58], [4.4, 0.3, 4.7], [8.81, 6.92, 3.7], [3.29, 0.22, 9.27], [1.53, 8.16, 1.88], [0.23, 1.56, 8.49], [8.89, 3.92, 9.61], [0.49, 0.47, 0.12], [3.34, 8.54, 4.1], [3.79, 6.88, 6.42], [0.64, 5.91, 0.56], [1.25, 10.14, 5.39], [0.64, 9.88, 7.85], [2.59, 2.23, 3.88], [8.45, 4.12, 3.56], [9.58, 8.07, 1.33], [0.17, 4.98, 3.24], [6.34, 4.34, 0.21], [7.09, 9.31, 2.54], [7.34, 7.25, 10.54], [4.17, 8.34, 8.45], [1.83, 10.65, 2.84], [9.56, 6.47, 9.36], [8.66, 9.43, 9.61], [4.32, 4.57, 4.56], [0.44, 4.52, 8.74], [7.55, 0.67, 3.7], [6.4, 5.28, 2.58], [8.08, 2.39, 1.7], [7.61, 6.47, 6.35], [4.57, 10.35, 1.97], [6.86, 4.31, 7.93], [9.4, 10.78, 1.73], [3.68, 6.39, 10.44], [8.85, 1.08, 9.99], [6.04, 1.07, 0.07], [6.74, 1.72, 8.16], [8.0, 2.58, 5.64], [1.22, 7.11, 4.41], [5.78, 9.78, 10.26], [3.36, 1.4, 0.64], [10.01, 5.43, 6.18], [5.64, 7.11, 4.4], [10.81, 2.04, 2.69], [3.34, 8.98, 0.11], [10.32, 7.91, 6.63], [5.27, 2.73, 6.19], [1.72, 6.94, 8.66], [5.34, 7.51, 1.36], [2.65, 1.66, 6.9], [9.02, 0.13, 7.53], [0.28, 3.2, 0.17], [3.3, 6.27, 2.5], [0.21, 8.84, 10.42], [8.92, 5.23, 0.84], [6.31, 10.07, 7.56], [5.72, 6.39, 8.75]], "Sc": [[0.84, 1.08, 4.2], [6.58, 0.34, 1.97], [4.75, 5.52, 1.35], [8.75, 9.87, 3.46], [0.01, 6.36, 7.84], [1.78, 7.43, 10.7], [9.8, 1.7, 0.81], [6.83, 7.37, 2.85], [8.97, 2.18, 3.87], [3.7, 8.44, 2.11], [10.73, 6.88, 2.55]], "Ti": [[5.53, 3.13, 8.02], [4.13, 10.68, 10.8], [9.11, 7.92, 10.51], [10.46, 4.73, 10.36], [4.85, 2.52, 0.51], [3.81, 0.8, 3.13], [0.2, 4.57, 5.01], [1.52, 8.9, 4.03], [7.79, 4.23, 1.83], [8.99, 7.18, 5.51]], "Zr": [[10.46, 10.71, 9.32], [3.29, 3.15, 5.73], [3.3, 6.35, 4.53], [10.15, 9.95, 6.3], [7.42, 5.31, 9.72], [0.26, 9.82, 1.41], [5.26, 7.85, 10.17], [7.18, 0.06, 9.24], [3.57, 6.19, 8.29]]}}, "density": {"method": "The volume that VASP's r²SCAN+rVV10 gave after the learned potential's quench.", "known_error": "It was 4% from the measured density (root mean square) in 45 oxide glasses and dense films.", "g_per_cm3": 4.87}, "thermal_conductivity": {"method": "Calculated by the harmonic theory of Allen and Feldman, in r²SCAN+rVV10 without spin, by our plane-wave PAW DFT code. That relaxed the cell's atoms again at its volume, to 0.003 eV/Å, and found its force constants by perturbation theory, at 500 eV and Γ. They were interpolated to 4×4×4 wavevectors, with the long-ranged forces of the Born charges. A mode's diffusivity sums its couplings to the others by the heat flux, and we gave that sum's delta function a Gaussian's standard deviation of 1.1 meV, which is four spacings of the lower half of the modes. The modes have Bose–Einstein statistics, and the structure is frozen at every temperature. Anharmonicity, the long free paths of sound waves, any electrons' heat and a film's interfaces are left out.", "known_error": "It usually reads low, and it failed its check on films. For about 55 bulk oxide glasses at room temperature, it gave a median 0.8 of the measured value, and 0.65 to 1.1 for eight in ten. About a quarter of those were measured as diffusivities, which we multiplied by our own heat capacities. For 19 oxide and nitride films the median was 0.8 too, but that range was 0.5 to 1.6, and it predicted the changes between one laboratory's films no better than assuming none. In–Zn and In–Ga–Zn oxides read 0.45 to 0.75, and no oxide of Hf or Zr could be checked. Other temperatures are nearly unchecked, and the cold values can be much lower still, as Si₃N₄'s was at 100 K.", "at_300_k_w_per_m_k": 0.961, "along_x_y_and_z_at_300_k_w_per_m_k": [0.883, 1.05, 0.948], "by_temperature_w_per_m_k": {"100 K": 0.448, "150 K": 0.647, "200 K": 0.791, "250 K": 0.891, "300 K": 0.961, "400 K": 1.05, "500 K": 1.1, "600 K": 1.12}}, "dielectric_response": {"method": "Perturbation theory in r²SCAN+rVV10 by our DFT code, on a shifted 2×2×2 mesh, with the ions' part from the harmonic modes at Γ. One soft mode can dominate that part in a cell.", "known_error": "These weren't themselves checked against measurements. In 356 oxide cells both constants were a median 2% above those of a method in VASP, whose static constant erred by about 25% against measured oxides. That one was 1.6 to 1.8 times too high for five of nine films with much La or Zr, and only 0.4 to 0.6 of the four highest measured constants, those of Nb₂O₅, SrTa₂O₆, LaLuO₃ and a bismuth borate.", "electronic_dielectric_constant": 4.61, "static_dielectric_constant": 24.3, "mean_born_charges_e": {"La": 4.34, "O": -2.53, "Sc": 3.89, "Ti": 4.56, "Zr": 5.06}}, "notes_on_the_results": {"remarks": ["2 of the 6 melts showed Bragg peaks at first, and ended amorphous only when cooled again, faster."]}, "run_times": ["r²SCAN+rVV10 relaxation, perturbation theory with a field and Allen–Feldman sums in our DFT code (102 atoms): 582 s on 16 vCPUs (AMD EPYC)."]}